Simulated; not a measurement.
{"reaction": "TiCl3(NMe2) → TiHCl3 + MeN=CH2", "what": "β-Hydride elimination from NMe2 in trichloro(dimethylamido)titanium, in the gas", "ligands": {"NMe2": "dimethylamido"}, "about": "Each species is calculated as one uncharged molecule in vacuum, in its lowest form found, whatever its form in a real solid, liquid or vapour. Molecules are chosen to fill series, and some have never been made.", "series": ["β-Hydride elimination from NMe2 in MCl3(NMe2), in the gas", "β-Hydride elimination from X in TiCl3X, in the gas", "β-Hydride elimination from NMe2 in Ti(NMe2)Z3, in the gas"], "method": {"program": "The DFT code, in Gaussian basis sets, with all electrons and scalar relativity (X2C).", "structures": "Shapes, conformers and spins were searched with the learned potential OrbMol-v2. The lowest few of each spin were then relaxed in PBE0-D3(BJ), which also gave the harmonic vibrations. That used x2c-TZVPPall on C and H, and the energies' basis on other atoms.", "energies": "Single points on those structures, each with a search for lower electronic states, in x2c-TZVPPall (quadruple zeta from K on) with added diffuse functions, and with no counterpoise correction. Open shells are unrestricted, and so is a singlet where that lowers it. Each species has the spin that is lowest in ωB97M-V, which is the main method. ωB97M(2) is a double hybrid.", "CCSD(T)": "On restricted Hartree–Fock orbitals, in x2c-TZVPPall, plus MP2's change on going to x2c-QZVPPall with added diffuse functions. Hf to Hg instead have cc-pwCVTZ-PP and cc-pwCVQZ-PP, with core potentials. The valence is correlated, with any shells just under it, and the rest is frozen. It isn't extrapolated to a complete basis.", "thermal_terms": "An ideal gas at 1 bar, of rigid rotors with PBE0-D3(BJ)'s unscaled harmonic vibrations. The entropy of modes under about 100 cm⁻¹ is damped by Grimme's formula. Only one conformer counts, so entropies and free energies of floppy molecules are rough. All the methods share these terms, and the spin–orbit shift.", "charges_and_bond_orders": "Intrinsic charges and spin populations come from the DFT code's own form of intrinsic atomic orbitals, and bond orders are Wiberg–Mayer indices in similar orbitals.", "spin_orbit_coupling": "Only degenerate radicals' first-order lowering is counted, from their PBE0 orbitals, or for a free atom from the DFT code's built-in PBE atom."}, "check_against_measurements": "This kind of step is unchecked, as the check had no such case. On 16 measured enthalpies of reductive elimination (of H2, CH4, SiH4 or a halogen, mostly from groups 13 and 14), ωB97M-V is off by a mean of 11 kJ/mol (3.7%), and passes the marks that were set beforehand.", "check_of_the_search": "Of 139 random reactions that were searched again, with 2.5 times the effort and other random starts, 0 of 263 species and 2 of 32 saddles came out over 4 kJ/mol lower. The largest fall in a barrier was 41 kJ/mol (13%). The reaction enthalpies moved by a mean of 0.1 kJ/mol (0.04%). That leaves out 1 whose repeat hadn't ended.", "products_less_reactants": {"enthalpy_at_298_K_kJ_per_mol": {"ωB97M-V": 225.7, "PBE0-D3(BJ)": 247.2, "r²SCAN-D4": 248.0, "ωB97M(2)": 244.4, "CCSD(T)": 240.8}, "agreement": "The 5 values agree on its sign. They span 22 kJ/mol, or 10% of ωB97M-V's.", "its_parts_kJ_per_mol": {"ωB97M-V electronic energy": 245.0, "spin–orbit shift": 0.0, "PBE0-D3(BJ) zero-point energy": -19.6, "heating to 298 K": 0.3}, "PBE0-D3(BJ)_entropy_at_298_K_J_per_mol_K": 168, "ωB97M-V_Gibbs_energy_at_1_bar_kJ_per_mol": {"298 K": 176, "500 K": 140, "700 K": 105}, "D3(BJ)_dispersion's_part_of_PBE0's_value_kJ_per_mol": 16.0}, "barrier": {"path": "One step, in the reactant's spin, in which a hydrogen moves from the ligand's β carbon to the centre, through a four-membered ring. No other mechanism was searched, and one may be faster.", "search": "It's the lowest found in 16 tries with the learned potential OrbMol-v2, refined in PBE0-D3(BJ). It was followed downhill to both sides in PBE0-D3(BJ) too.", "check_against_measurements": "This reaction counts as unchecked, as the check had too few cases like it. A check on 9 measured activation energies (of β-hydride elimination from alkyls of B, Al and Ga, and of the decay of SiH4, Si2H6 and GeH4) missed its marks, as only 5 gave a saddle in PBE0. With ωB97M-V added for such saddles, 9 of the same cases give one, and ωB97M-V is off by a mean of 10 kJ/mol (6.3%), and most on Si2H6, whose saddle lies under its products. Its changes between like molecules are 83% off, and too few are clear for a verdict.", "notes": ["In enthalpy the saddle lies below the separate products, so parting those takes more than this barrier."], "from_the_separate_reactants_to_the_saddle_without_tunnelling": {"enthalpy_at_298_K_kJ_per_mol": {"ωB97M-V": 208.0, "PBE0-D3(BJ)": 219.1, "r²SCAN-D4": 216.6, "ωB97M(2)": 219.4, "CCSD(T)": 215.3}, "agreement": "The 5 values agree on its sign. They span 11 kJ/mol, or 5% of ωB97M-V's.", "its_parts_kJ_per_mol": {"ωB97M-V electronic energy": 223.0, "spin–orbit shift": 0.0, "PBE0-D3(BJ) zero-point energy": -13.4, "heating to 298 K": -1.6}, "PBE0-D3(BJ)_entropy_at_298_K_J_per_mol_K": -1, "ωB97M-V_Gibbs_energy_at_1_bar_kJ_per_mol": {"298 K": 208, "500 K": 208, "700 K": 207}, "D3(BJ)_dispersion's_part_of_PBE0's_value_kJ_per_mol": -0.6}, "saddle_in_PBE0-D3(BJ)": {"imaginary_wavenumber_cm⁻¹": 278, "breaking": [{"bond": "C–H", "length_Å": 2.021, "order": 0.14}, {"bond": "Ti–N", "length_Å": 2.221, "order": 0.37}], "forming": [{"bond": "Ti–H", "length_Å": 1.708, "order": 0.71}], "moving_hydrogen's_intrinsic_charge_e": -0.19, "centre's_intrinsic_charge_e": 1.16, "atoms_Å": "Ti 0.000 0.000 0.000; Cl -0.670 0.749 -1.966; Cl -1.316 0.036 1.765; Cl 0.083 -2.164 -0.412; C 1.657 1.536 1.211; N 0.760 2.039 0.444; C 1.212 2.928 -0.613; H 2.718 1.782 1.126; H 1.352 0.955 2.078; H 1.657 -0.273 0.310; H 0.355 3.454 -1.027; H 1.929 3.651 -0.218; H 1.683 2.368 -1.425"}}, "rates": {"method": "Transition-state theory for this one path, with no tunnelling or recrossing. It's capped where the step or its reverse would outrun the collisions of hard spheres 5 Å across. It's the forward rate alone, in the high-pressure limit, so a small molecule at a reactor's pressure can be far slower, and a surface far faster. The rates aren't checked against measurements, and an error of 10 kJ/mol changes one 8-fold at 300 °C. The methods share their entropies, whose error can be tenfold too, and isn't in the spread.", "200 °C": {"log10_of_the_rate_per_s": {"ωB97M-V": -10.0, "PBE0-D3(BJ)": -11.2, "r²SCAN-D4": -10.9, "ωB97M(2)": -11.2, "CCSD(T)": -10.8}, "spread_across_methods_in_powers_of_ten": 1.3, "in_ωB97M-V": {"set_by": "the saddle", "ΔH_kJ_per_mol": 208, "log10_of_the_prefactor_of_exp(−ΔH/RT)_per_s": 13.0}}, "300 °C": {"log10_of_the_rate_per_s": {"ωB97M-V": -5.9, "PBE0-D3(BJ)": -6.9, "r²SCAN-D4": -6.6, "ωB97M(2)": -6.9, "CCSD(T)": -6.5}, "spread_across_methods_in_powers_of_ten": 1.0, "in_ωB97M-V": {"set_by": "the saddle", "ΔH_kJ_per_mol": 207, "log10_of_the_prefactor_of_exp(−ΔH/RT)_per_s": 13.0}}, "400 °C": {"log10_of_the_rate_per_s": {"ωB97M-V": -3.0, "PBE0-D3(BJ)": -3.8, "r²SCAN-D4": -3.6, "ωB97M(2)": -3.8, "CCSD(T)": -3.5}, "spread_across_methods_in_powers_of_ten": 0.9, "in_ωB97M-V": {"set_by": "the saddle", "ΔH_kJ_per_mol": 207, "log10_of_the_prefactor_of_exp(−ΔH/RT)_per_s": 13.1}}}, "species": [{"species": "TiCl3(NMe2)", "name": "trichloro(dimethylamido)titanium", "formula": "C2H6Cl3NTi", "spin": "singlet", "starts_relaxed": {"by the learned potential": 16, "by DFT, until clearly higher": 1}, "in_PBE0-D3(BJ)": {"bonds_to_the_centre": [{"ligand": "Cl", "count": 1, "distances_Å": {"Ti–Cl": 2.188}, "bond_order": 1.01, "relaxed_force_constant_N_per_m": 243, "ligand's_intrinsic_charge_e": -0.36}, {"ligand": "Cl", "count": 2, "distances_Å": {"Ti–Cl": 2.204}, "bond_order": 0.94, "relaxed_force_constant_N_per_m": 232, "ligand's_intrinsic_charge_e": -0.39}, {"ligand": "NMe2", "count": 1, "distances_Å": {"Ti–N": 1.826}, "bond_order": 1.2, "relaxed_force_constant_N_per_m": 391, "ligand's_intrinsic_charge_e": -0.09}], "angles_degrees": {"Cl–Ti–Cl": [110, 112], "Cl–Ti–N": [107, 108]}, "centre's_charge_e": {"intrinsic": 1.23, "Bader": 2.07}, "dipole_moment_D": 4.05, "highest_filled_level_eV": -7.63, "orbital_gap_eV": 4.79, "zero_point_energy_kJ_per_mol": 226.4, "entropy_at_298_K_J_per_mol_K": 427, "strongest_harmonic_infrared_bands_[cm⁻¹,km/mol]": [[482, 151], [495, 142], [626, 59], [985, 115], [3013, 87]], "atoms_Å": "Ti 0.000 0.000 0.000; Cl -1.269 0.762 -1.612; Cl -1.125 -0.287 1.874; Cl 1.016 -1.874 -0.561; C 2.214 0.875 1.379; N 1.295 1.246 0.325; C 1.564 2.526 -0.282; H 3.237 0.815 0.993; H 2.179 1.606 2.194; H 1.960 -0.102 1.798; H 0.838 2.740 -1.062; H 1.517 3.322 0.470; H 2.567 2.535 -0.723"}}, {"species": "TiHCl3", "name": "trichlorohydridotitanium", "formula": "HCl3Ti", "spin": "singlet", "starts_relaxed": {"by the learned potential": 16, "by DFT, until clearly higher": 3}, "in_PBE0-D3(BJ)": {"bonds_to_the_centre": [{"ligand": "H", "count": 1, "distances_Å": {"Ti–H": 1.659}, "bond_order": 0.88, "relaxed_force_constant_N_per_m": 193, "ligand's_intrinsic_charge_e": -0.21}, {"ligand": "Cl", "count": 3, "distances_Å": {"Ti–Cl": 2.163}, "bond_order": 1.07, "relaxed_force_constant_N_per_m": 265, "ligand's_intrinsic_charge_e": -0.32}], "angles_degrees": {"Cl–Ti–Cl": [115, 116], "Cl–Ti–H": [103]}, "centre's_charge_e": {"intrinsic": 1.16, "Bader": 1.99}, "dipole_moment_D": 0.17, "highest_filled_level_eV": -9.65, "orbital_gap_eV": 6.21, "zero_point_energy_kJ_per_mol": 27.7, "entropy_at_298_K_J_per_mol_K": 336, "strongest_harmonic_infrared_bands_[cm⁻¹,km/mol]": [[114, 4], [404, 9], [452, 59], [573, 292], [1842, 123]], "atoms_Å": "Ti 0.000 0.000 0.000; H 0.394 -1.609 0.091; Cl 0.156 0.405 -2.119; Cl 1.512 0.925 1.239; Cl -2.007 0.037 0.805"}}, {"species": "MeN=CH2", "name": "N-methylmethanimine", "formula": "C2H5N", "smiles": "C=NC", "spin": "singlet"}], "run_times": ["search over shapes, conformers and spins, with the learned potential OrbMol-v2, 3 runs (5 to 13 atoms): 23 to 45 s each on 4 vCPUs (AMD EPYC).", "PBE0-D3(BJ) relaxations and vibrations, in the DFT code (13 atoms): 183 s on 8 vCPUs (AMD EPYC).", "single points in four functionals, with PBE0's charges and bond orders, in the DFT code, 2 runs (13 atoms): 99 to 131 s each on 8 vCPUs (AMD EPYC).", "PBE0-D3(BJ) relaxations and vibrations, in the DFT code, 2 runs (5 to 8 atoms): 34 to 128 s each on 4 vCPUs (AMD EPYC).", "single points in four functionals, with PBE0's charges and bond orders, in the DFT code, 2 runs (5 to 8 atoms): 23 to 40 s each on 4 vCPUs (AMD EPYC).", "CCSD(T) in a triple-zeta basis, and MP2 in a quadruple-zeta one, in the DFT code, 2 runs (13 atoms): 225 to 300 s each on 16 vCPUs (AMD EPYC).", "CCSD(T) in a triple-zeta basis, and MP2 in a quadruple-zeta one, in the DFT code, 2 runs (5 to 8 atoms): 6 to 16 s each on 8 vCPUs (AMD EPYC).", "search for the saddle point, with the learned potential OrbMol-v2 (13 atoms): 220 s on 4 vCPUs (AMD EPYC).", "PBE0-D3(BJ) saddle search and vibrations, in the DFT code (13 atoms): 560 s on 8 vCPUs (AMD EPYC)."]}